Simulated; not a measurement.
{"material": "P2₁3 RhSi(100) on P6₃/m Nb₃Se₄(10-10)", "family": "joints between two conductors", "design": {"substrate": "Nb3Se4", "film": "RhSi", "fit": 1}, "method": "One abrupt interface between two stoichiometric slabs in vacuum, at 0 K, with the film strained to the substrate. Indices are on the axes of each space group's standard setting. Each crystal was relaxed beforehand in r²SCAN+rVV10 in VASP. The learned potential PET-MAD ranked its faces and endings, and with D3 chose the arrangement, and but for magnetic metals and some other magnets set the film's thinning and inner displacements and each slab's far face, which DFT holds as they are. r²SCAN+rVV10 in our DFT code (PAW, 480 eV, dipole correction) relaxed up to 6 Å on each side of the interface, and the same atoms of each slab alone, for up to three pairs of endings. The values are those of the pair with the highest work of separation less the cost of its two cuts, which is the potential's less what the bare slabs gain in DFT.", "check_against_measurements": {"summary": "The works were compared with published values for 30 pairs. The 6 pairs of solid elements, whose values rest on estimated surface energies, were 0.27 J/m² off (root mean square), but the 24 of a metal on a carbide, nitride or boride, mostly measured as liquid drops and then raised by 28% (the median by which the solid metals' calculated surface energies exceed their liquids' measured surface tensions), were 1.3 J/m² too high on average, and their differences hardly beat predicting none (1.15 against 1.26 J/m²). The work functions of 41 faces, nearly all of elements, were 0.31 eV off, and 0.11 eV too low on average. Works between other compounds, and the distance, are unchecked. About a fifth of the library was added after this comparison: most of its magnets, ordered alloys and semimetals, every crystal of over 24 atoms, and those with Pr, Nd or a noble gas.", "properties": {"work of separation": {"bar": "missed, with an error in a change of 1.18 J/m², against a bar of 0.45 and 1.44 for predicting no change", "least_change_taken_as_resolved": "1.45 J/m²"}, "contact potential": {"bar": "missed, with an error in a change of 0.41 eV, against a bar of 0.30 and 0.82 for predicting no change", "least_change_taken_as_resolved": "0.45 eV"}}}, "warnings": ["Nothing tests how far the two crystals would react in time, or whether this interface could be grown. Other faces, endings or oxygen contents can give very different values."], "substrate": {"formula": "Nb3Se4", "space_group": "P6_3/m", "lattice_lengths_A": [10.063, 10.063, 3.47], "face": "(10-10)", "cells_in_the_ending": 1, "outer_planes_before_relaxing": "Nb, Se at 0.4 Å, Se at 1.5 Å, Nb at 1.9 Å", "on_the_relaxed_bare_face": "each element's outermost atom lies at a depth of 0.0 Å for Nb and 0.2 Å for Se", "bare_work_function_eV": 3.63}, "film": {"formula": "RhSi", "space_group": "P2_13", "lattice_lengths_A": [4.678, 4.678, 4.678], "face": "(100)", "cells_in_the_ending": 1, "outer_planes_before_relaxing": "RhSi, RhSi at 0.9 Å, RhSi at 2.3 Å", "on_the_relaxed_bare_face": "each element's outermost atom lies at a depth of 0.0 Å for Rh and 0.0 Å for Si", "note": "The lattice lengths are the unstrained crystal's, and the bare levels the strained film's.", "bare_work_function_eV": 4.6}, "fit": "3 cells of RhSi(100) on 2 of Nb₃Se₄(10-10), with [011] along [0001], in 69.8 Å² and 116 atoms; the film is strained by +4.9% and +1.4% in the plane and −2.1% along its normal", "values": {"work_of_separation_J_per_m2": 1.54, "shortest_distance_across_A": 2.5, "contact_potential_eV": 0.97}, "standard_errors": {}, "definitions": {"work_of_separation_J_per_m2": "The energy to part the interface into two relaxed slabs, with the film still strained.", "shortest_distance_across_A": "The shortest distance between an atom of the substrate and one of the film.", "contact_potential_eV": "The film's work function less the substrate's, on the bare faces that join."}, "search": ["the learned potential PET-MAD, with D3's dispersion, relaxed 32 placings of 2 pairs of endings, and has a work of separation of 1.82 J/m² for this one", "Nb₃Se₄ ends, before relaxing and in one cell of its face, in Nb, Se at 0.4 Å, Se at 1.5 Å, Nb at 1.9 Å", "RhSi ends, before relaxing and in one cell of its face, in RhSi, RhSi at 0.9 Å, RhSi at 2.3 Å", "RhSi is chiral, and the search may have laid it in either hand"], "other_endings": ["in the same DFT with Nb₃Se₄ ending in Se, Se₂ at 0.5 Å, Nb at 0.9 Å, Nb₂ at 1.9 Å, which ranks 0.62 J/m² behind: contact potential −0.39 eV and work of separation 0.90 J/m², with a bare work function of 4.99 eV for Nb₃Se₄ and Rh–Se nearest across (its joined cell's furthest atom, of Rh, moved 0.48 Å)"], "bonding": "shortest distance across 2.50 Å (Rh–Se, the film's atom first); contacts within 1.17 times their covalent radii and 0.7 Å of both atoms' shortest: Rh–Se 1.4 per nm² at 2.50 Å, Rh–Nb 4.3 per nm² at 2.58–3.09 Å, Si–Nb 4.3 per nm² at 2.62–2.85 Å", "structure": {"cell_A": [[-6.939, 0.0, 0.0], [-3.47, -10.063, 0.0], [0.0, 0.0, 40.96]], "symbols": "Se Se Se Nb Nb Nb Nb Se Se Se Nb Se Se Nb Se Se Se Nb Nb Nb Nb Se Se Se Nb Se Se Nb Se Se Se Nb Nb Nb Nb Se Se Se Nb Se Se Nb Se Se Se Nb Nb Nb Nb Se Se Se Nb Se Se Nb Rh Si Si Rh Rh Si Si Rh Rh Si Si Rh Rh Si Si Rh Rh Si Si Rh Rh Si Si Rh Rh Si Si Rh Rh Si Si Rh Rh Si Si Rh Rh Si Si Rh Rh Si Si Rh Rh Si Si Rh Rh Si Si Rh Rh Si Si Rh Rh Si Si Rh", "substrate_atoms": 56, "positions_from_the_learned_potential_A": [[-6.07, -8.2, 6.69], [-4.33, -5.09, 7.01], [-4.33, -1.36, 7.21], [-6.07, -3.2, 7.76], [-4.34, -8.82, 8.48], [-6.07, -6.49, 8.61], [-4.34, -2.14, 9.73], [-6.07, -4.05, 10.14], [-6.07, -0.08, 10.06], [-4.34, -7.12, 10.43], [-4.34, -9.4, 12.03], [-4.34, -1.92, 12.44], [-6.07, -8.15, 13.48], [-6.07, -0.67, 13.89], [-6.07, -3.02, 15.4], [-4.34, -10.06, 15.87], [-4.34, -6.14, 15.92], [-6.07, -8.02, 16.28], [-4.34, -3.65, 17.2], [-6.07, -1.4, 17.43], [-4.35, -7.1, 18.35], [-6.08, -8.97, 18.7], [-6.07, -5.05, 18.74], [-4.33, -2.02, 19.23], [-4.34, -4.38, 20.7], [-4.41, -6.95, 21.21], [-6.03, -3.09, 22.1], [-6.17, -5.62, 22.58], [-9.54, -8.2, 6.69], [-7.8, -5.09, 7.01], [-0.86, -1.36, 7.21], [-2.6, -3.2, 7.76], [-7.81, -8.82, 8.48], [-2.6, -6.49, 8.61], [-0.87, -2.14, 9.73], [-2.6, -4.05, 10.14], [-2.6, -0.08, 10.06], [-7.81, -7.12, 10.43], [-7.81, -9.4, 12.03], [-0.87, -1.92, 12.44], [-9.54, -8.15, 13.48], [-2.6, -0.67, 13.89], [-2.6, -3.02, 15.4], [-7.81, -10.06, 15.87], [-7.81, -6.14, 15.92], [-9.54, -8.02, 16.28], [-7.81, -3.65, 17.2], [-2.6, -1.4, 17.42], [-7.81, -7.1, 18.35], [-9.55, -8.97, 18.71], [-2.61, -5.06, 18.74], [-0.86, -2.02, 19.23], [-7.81, -4.38, 20.67], [-7.85, -6.97, 21.17], [-2.57, -3.12, 22.12], [-2.63, -5.69, 22.6], [-2.8, -0.95, 34.23], [-7.36, -8.84, 34.27], [-4.53, -9.34, 33.64], [-5.66, -0.38, 33.51], [-1.04, -1.38, 32.08], [-3.51, -0.34, 32.12], [-2.85, -3.14, 31.29], [-5.29, -8.78, 31.22], [-2.88, -1.11, 29.92], [-7.39, -8.77, 29.85], [-4.52, -9.39, 29.05], [-5.57, -0.33, 28.96], [-1.09, -1.38, 27.67], [-3.45, -0.32, 27.64], [-2.9, -3.09, 26.79], [-5.2, -8.82, 26.82], [-2.9, -0.97, 25.44], [-7.48, -8.82, 25.21], [-4.48, -9.5, 24.62], [-5.76, -0.48, 24.62], [-2.8, -7.66, 34.23], [-3.89, -5.49, 34.27], [-8.0, -5.99, 33.64], [-5.66, -7.09, 33.51], [-7.98, -8.09, 32.08], [-3.51, -7.05, 32.12], [-9.79, -9.84, 31.29], [-8.76, -5.43, 31.22], [-2.88, -7.82, 29.92], [-3.92, -5.42, 29.85], [-8.02, -6.01, 29.0], [-5.57, -7.05, 28.98], [-8.0, -8.05, 27.64], [-3.44, -7.06, 27.57], [-9.82, -9.82, 26.76], [-8.75, -5.42, 26.69], [-2.79, -7.73, 25.33], [-3.99, -5.44, 25.06], [-7.9, -6.21, 24.57], [-5.62, -7.27, 24.59], [-6.27, -4.3, 34.23], [-7.36, -2.13, 34.27], [-4.53, -2.63, 33.64], [-2.19, -3.73, 33.51], [-4.51, -4.74, 32.08], [-6.98, -3.69, 32.12], [-6.32, -6.49, 31.29], [-5.29, -2.08, 31.22], [-6.35, -4.46, 29.92], [-7.39, -2.07, 29.85], [-4.54, -2.69, 29.04], [-2.1, -3.71, 28.96], [-4.52, -4.74, 27.66], [-6.95, -3.76, 27.6], [-6.29, -6.5, 26.76], [-5.32, -2.14, 26.82], [-6.28, -4.49, 25.4], [-7.53, -2.06, 25.29], [-4.59, -2.72, 24.66], [-2.32, -3.65, 24.56]], "relaxed_positions_A": [[-6.07, -8.2, 6.69], [-4.33, -5.09, 7.01], [-4.33, -1.36, 7.21], [-6.07, -3.2, 7.76], [-4.34, -8.82, 8.48], [-6.07, -6.49, 8.61], [-4.34, -2.14, 9.73], [-6.07, -4.05, 10.14], [-6.07, -0.08, 10.06], [-4.34, -7.12, 10.43], [-4.34, -9.4, 12.03], [-4.34, -1.92, 12.44], [-6.07, -8.15, 13.48], [-6.07, -0.67, 13.89], [-6.07, -3.02, 15.4], [-4.34, -10.06, 15.87], [-4.34, -6.14, 15.92], [-6.07, -8.02, 16.28], [-4.34, -3.65, 17.2], [-6.07, -1.38, 17.42], [-4.35, -7.09, 18.37], [-6.08, -8.97, 18.71], [-6.07, -5.05, 18.75], [-4.34, -2.02, 19.24], [-4.35, -4.4, 20.71], [-4.41, -7.0, 21.2], [-6.01, -3.15, 22.17], [-6.17, -5.71, 22.58], [-9.54, -8.2, 6.69], [-7.8, -5.09, 7.01], [-0.86, -1.36, 7.21], [-2.6, -3.2, 7.76], [-7.81, -8.82, 8.48], [-2.6, -6.49, 8.61], [-0.87, -2.14, 9.73], [-2.6, -4.05, 10.14], [-2.6, -0.08, 10.06], [-7.81, -7.12, 10.43], [-7.81, -9.4, 12.03], [-0.87, -1.92, 12.44], [-9.54, -8.15, 13.48], [-2.6, -0.67, 13.89], [-2.6, -3.02, 15.4], [-7.81, -10.06, 15.87], [-7.81, -6.14, 15.92], [-9.54, -8.02, 16.28], [-7.81, -3.65, 17.2], [-2.6, -1.38, 17.43], [-7.81, -7.08, 18.36], [-9.55, -8.96, 18.71], [-2.61, -5.05, 18.76], [-0.86, -2.02, 19.24], [-7.78, -4.4, 20.68], [-7.85, -7.0, 21.15], [-2.56, -3.16, 22.12], [-2.63, -5.71, 22.59], [-2.8, -0.89, 34.25], [-7.36, -8.78, 34.29], [-4.53, -9.28, 33.66], [-5.66, -0.32, 33.52], [-1.04, -1.33, 32.1], [-3.51, -0.28, 32.13], [-2.85, -3.08, 31.3], [-5.29, -8.73, 31.24], [-2.88, -1.05, 29.94], [-7.39, -8.72, 29.87], [-4.53, -9.34, 29.07], [-5.6, -0.29, 28.99], [-1.11, -1.35, 27.67], [-3.48, -0.3, 27.63], [-2.89, -3.03, 26.81], [-5.23, -8.78, 26.85], [-2.87, -0.93, 25.42], [-7.48, -8.76, 25.2], [-4.47, -9.45, 24.66], [-5.75, -0.44, 24.63], [-2.8, -7.6, 34.25], [-3.89, -5.43, 34.29], [-8.0, -5.93, 33.66], [-5.66, -7.03, 33.52], [-7.98, -8.03, 32.1], [-3.51, -6.99, 32.13], [-9.79, -9.79, 31.3], [-8.76, -5.37, 31.24], [-2.88, -7.76, 29.94], [-3.92, -5.36, 29.87], [-8.03, -5.97, 29.03], [-5.61, -7.0, 29.0], [-8.02, -8.01, 27.64], [-3.46, -7.03, 27.58], [-9.83, -9.79, 26.78], [-8.75, -5.37, 26.71], [-2.81, -7.71, 25.34], [-3.99, -5.38, 25.08], [-7.93, -6.13, 24.59], [-5.59, -7.19, 24.61], [-6.27, -4.25, 34.25], [-7.36, -2.08, 34.29], [-4.53, -2.57, 33.66], [-2.19, -3.68, 33.52], [-4.51, -4.68, 32.1], [-6.98, -3.63, 32.13], [-6.32, -6.43, 31.3], [-5.29, -2.02, 31.24], [-6.35, -4.41, 29.94], [-7.39, -2.01, 29.87], [-4.54, -2.65, 29.06], [-2.13, -3.67, 29.0], [-4.53, -4.72, 27.64], [-6.96, -3.72, 27.6], [-6.32, -6.44, 26.77], [-5.31, -2.08, 26.84], [-6.29, -4.42, 25.39], [-7.52, -2.02, 25.29], [-4.56, -2.66, 24.69], [-2.32, -3.63, 24.57]], "largest_force_eV_per_A": 0.037}, "run_times": ["structure search with the learned potential PET-MAD and D3 (116 atoms): 169 s on 16 vCPUs (Intel Xeon).", "r²SCAN+rVV10 relaxation of a slab in our DFT code, 5 runs (56 to 116 atoms): 80 to 620 s each on 16 vCPUs (AMD EPYC, Intel Xeon).", "r²SCAN+rVV10 single point of a slab in our DFT code, 5 runs (56 to 116 atoms): 58 to 344 s each on 16 vCPUs (AMD EPYC, Intel Xeon)."]}